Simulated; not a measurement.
{"property": "migration barrier, by several methods", "host": "SnO2", "host_structure": "rutile", "defect": "interstitial N", "charge": 3, "unpaired_electrons": 0, "definition": "The highest point of the lowest path that was found on which the guest can travel without end in at least one direction, counted from the defect's lowest form (a form is a relaxed local minimum), at a fixed charge and spin. As for diffusion in equilibrium, the path needn't pass through that form, though a guest that starts there has to get out of it first. The guest may take a host atom's site while that atom stays beside it (within 3.3 Å for the lowest form, unless the path has a lower one, and about 4.7 Å on the way, or 0.3 Å more in the larger cell). It leaves out the energy to form the defect, and any trapping at others. That path is r²SCAN's, for travel along [0 0 1]. A rough first look in r²SCAN tried the charges +3, +1, −1 and −3, and set aside −3, for which it had no lowest form that held its carriers. This one was taken as the lowest of the rest over part of the gap. It needn't be the stable one at a given Fermi level.", "in_every_method": "The structures are r²SCAN's, in fixed supercells on the host's r²SCAN lattice, and the other methods' values are at those. A method shares the doubts of those that it builds on. There is no zero-point, thermal or spin–orbit term, and the two functionals have no added dispersion term. The values are for supercells with no spin polarisation, and a state with opposite moments on two parts of the defect can be lower. A charged cell has a uniform background, and no correction, which would nearly cancel in a barrier.", "check_against_measurements": "The only measured barriers of interstitials in oxides were of H, Li and He in TiO₂, SnO₂ and In₂O₃. The methods agreed far better with each other than with those. The search can miss a lower form or path, which no later method would mend, and a measured barrier can include trapping or be along a harder direction.", "methods": [{"method": "r²SCAN", "program": "dft", "how": "Plane-wave PAW DFT, on the host's r²SCAN lattice, with the supercell fixed and all atoms free. Forms were relaxed from many starts and joined by climbing-image elastic bands, in r²SCAN at 420 eV, in 72 sites with one mean-value k-point. The search then went on from its low forms and hops in 270 sites with one mean-value k-point. In all it took 109 relaxations and 92 bands in r²SCAN. r²SCAN's barrier is from single points on the deciding structures, at 520 eV with 2×2×2 k-points. Those runs were made earlier, and aren't among the times below.", "known_error": "It missed 5 measured barriers in oxides by 0.42 eV on average (at worst 1.16 too low).", "barrier_eV": 0.62}, {"method": "HSE06", "program": "dft", "how": "r²SCAN's value, plus the change from r²SCAN to HSE06 in self-consistent single points, in 72 sites at 520 eV with one mean-value k-point.", "known_error": "It missed 5 measured barriers in oxides by 0.44 eV on average (at worst 1.17 too low).", "barrier_eV": 0.64}, {"method": "RPA+ on r²SCAN's orbitals", "program": "dft", "how": "r²SCAN's value, plus the change from r²SCAN to exact exchange with random-phase correlation and a local short-range correction, evaluated once on r²SCAN's orbitals. That is for the whole cell of 72 sites at 500 eV, without the cores' correlation, at the one k-point (½, ½, 0).", "known_error": "It missed 5 measured barriers in oxides by 0.47 eV on average (at worst 1.16 too low). Another k-point moved its change by up to 0.24 eV in a test with a small gap, and by 0.03 or less in four others.", "barrier_eV": 0.58, "each_run_with_its_scf": ["19.1 minutes on 32 vCPUs, with 20 GiB", "15.7 minutes on 32 vCPUs, with 20 GiB"]}, {"method": "RPA+ on HSE06's orbitals", "program": "dft", "how": "HSE06's value, plus the change from HSE06 to exact exchange with random-phase correlation and a local short-range correction, evaluated once on HSE06's orbitals. That is for the whole cell of 72 sites at 500 eV, without the cores' correlation, at the one k-point (½, ½, 0).", "known_error": "It missed 5 measured barriers in oxides by 0.47 eV on average (at worst 1.16 too low). Other k-points moved its change by up to 0.05 eV in five hops in Si and Ge.", "barrier_eV": 0.61, "each_run_with_its_scf": ["17.8 minutes on 32 vCPUs, with 28 GiB", "17.4 minutes on 32 vCPUs, with 28 GiB"]}, {"method": "CCSD(T) embedded in RPA+", "program": "dft", "how": "The value in RPA+ on HSE06's orbitals, plus the change when coupled cluster with singles, doubles and perturbative triples replaces it for 60 electrons on and around 1 N, 6 O and 1 Sn, in the same cell and at the same k-point. It keeps about 8 to 11 virtual natural orbitals for each occupied one, with an MP2 correction for more. The rest of the crystal stays in RPA+.", "known_error": "It missed 5 measured barriers in oxides by 0.46 eV on average (at worst 1.13 too low). A larger region or more virtual orbitals moved it by up to 0.03 eV in five simple closed-shell hops.", "barrier_eV": 0.6, "each_run_with_its_scf_and_rpa": ["43.3 minutes on 32 vCPUs, with 36 GiB", "58.5 minutes on 32 vCPUs, with 36 GiB"]}], "warnings_in_those_runs": {"correlation_precision": "With these settings, the correlated method runs partly below double precision."}, "structures": {"about": "r²SCAN's places in the smaller cell, in Å, of the atoms near the change, at the minimum and then at the saddle, where like atoms are paired by nearness. The saddle needn't lie beside the minimum, so the arrows needn't show a single hop, and an atom's periodic image may be nearer to the guest than the place that is shown. A star marks CCSD(T)'s region.", "unit_cell_ang": [[4.76, 0.0, 0.0], [0.0, 4.76, 0.0], [0.0, 0.0, 3.2]], "supercell_ang": [[9.52, 0.0, 0.0], [0.0, 9.52, 0.0], [4.76, 4.76, 9.601]], "atoms": ["N* 0.00 0.00 0.00 → -0.15 -0.01 1.13", "O* -0.40 -0.93 0.77 → -0.66 -1.30 1.17", "O* -0.96 0.86 -0.21 → -0.78 0.61 0.11", "O* -1.10 0.86 2.67 → -0.95 0.71 2.43", "O* 1.34 1.41 1.07 → 1.61 1.69 1.12", "O* 2.12 -1.15 -0.48 → 1.92 -0.94 -0.43", "O* -0.43 -1.46 -2.04 → -0.45 -1.44 -2.07", "Sn* -2.37 -0.03 1.28 → -2.73 -0.24 1.15", "Sn 0.56 2.56 -0.50 → 0.53 2.43 -0.45", "Sn 0.62 -2.56 -0.60 → 0.51 -2.44 -0.56", "O 1.88 -0.95 2.68 → 1.94 -0.96 2.68", "O 1.33 1.42 -2.01 → 1.33 1.40 -2.02", "Sn 0.40 2.34 2.71 → 0.47 2.39 2.70", "Sn -2.04 -0.14 -2.17 → -2.00 -0.12 -2.20", "O -2.83 -0.93 -0.46 → -2.88 -1.02 -0.63", "Sn 0.56 -2.48 2.85 → 0.51 -2.44 2.79", "Sn 2.89 -0.03 1.11 → 2.88 0.05 1.13"]}, "run_times": ["r²SCAN single point, in the DFT code, 2 runs (73 atoms): 8 to 9 s each on 16 vCPUs (AMD EPYC).", "HSE06 single point, in the DFT code, 2 runs (73 atoms): 30 to 36 s each on 16 vCPUs (AMD EPYC).", "RPA+ single point on r²SCAN's orbitals, in the DFT code, 2 runs (73 atoms): 945 to 1,150 s each on 32 vCPUs (AMD EPYC).", "RPA+ single point on HSE06's orbitals, in the DFT code, 2 runs (73 atoms): 1,044 to 1,069 s each on 32 vCPUs (AMD EPYC).", "CCSD(T) within RPA+ single point on HSE06's orbitals, in the DFT code, 2 runs (73 atoms): 2,597 to 3,511 s each on 32 vCPUs (AMD EPYC)."]}